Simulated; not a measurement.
{"formula": "Ta4Fe2N", "space_group": "Fd-3m", "property": "plasma frequency and Fermi velocity", "method": {"name": "r²SCAN", "program": "The DFT code and BoltzTraP2 26.3.1", "known_error": "In our tests on 28 metals, its plasma frequencies missed the measured ones by 13% in the median and were mostly too high, most of all in the magnets Fe and FeSn, at 1.7 and 2.6 times the measured."}, "notes": ["BoltzTraP2 interpolated the bands from 56 irreducible k-points. The sums over the Fermi surface are at 300 K, without spin–orbit coupling. The plasma frequency is Drude's, unscreened. All electrons are taken to have one mean free path λ, which isn't calculated. Correlations that make electrons heavier are left out.", "These are the figures of the magnetic order that is given, and can change much with that order.", "The remaining notes are on the crystal's structure and ground state.", "r²SCAN can give a metal moments that are too large, or that the real one lacks, and can choose the wrong order."], "structure": {"origin_choice": 2, "cell": {"a": 11.626}, "sites": [["Ta", "16c", 0, 0, 0], ["Ta", "48f", 0.439, 0.125, 0.125], ["Fe", "32e", 0.2071, 0.2071, 0.2071], ["N", "16d", 0.5, 0.5, 0.5]], "relaxed_in": "r²SCAN", "starting_structure": "a calculated one from the Materials Project"}, "values": {"plasma_frequency_eV": 1.71, "rms_fermi_velocity_1e5_m_per_s": 2.04, "resistivity_times_mean_free_path_1e-16_ohm_m2": 38.1, "spin_polarisation_of_current_percent": 64}, "ground_state": {"method": "r²SCAN", "program": "dft", "energy_above_hull_meV_per_atom": 0, "magnetic_order": "ferromagnetic"}, "notes_on_the_results": {"notes": ["The mean plasma frequency is 1.55 eV for the majority spin and 0.72 eV for the minority spin, which add in squares. In these sums the two spins have 0.21 and 0.16 states per eV and atom, with root-mean-square velocities of 2.46 and 1.32 × 10⁵ m/s. With one relaxation time, the current's spin polarisation is 64%, in favour of the majority spin."]}, "run_times": {"this_property": ["r²SCAN single point with band energies, 7 runs (28 atoms, 6×6×6 k-mesh, spin-polarised): from 25 s (bands at 16 k-points) to 1.9 min (bands at 160 k-points) on 16 vCPUs (AMD EPYC), summing to 8.1 min.", "BoltzTraP2, band interpolation and Boltzmann transport, 3 runs (28 atoms, 30 bands): from 4 s (16 irreducible k-points) to 5 s (56 irreducible k-points) on 4 vCPUs (Intel Xeon), summing to 14 s.", "Together these used 2.2 vCPU-hours."]}}